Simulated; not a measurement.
{"material": "amorphous Sr₀.₈Al₀.₂O₁.₁ on 4H-SiC", "family": "amorphous insulators on GaN and silicon carbide", "design": {"channel": "4H-SiC", "host": "Sr", "guest": "Al", "share": 0.2, "nitrogen": 0}, "what": "one periodic stack of amorphous Sr₀.₈Al₀.₂O₁.₁ and 4H-SiC(0001), with two interfaces", "formula": "Al10Sr40C120H24O67Si120", "method": "Quenched from the melt with the learned potential PET-MAD, and partly relaxed in r²SCAN with the channel's inner planes held. The barriers use this stack's line-up, HSE06 edges for the channel, and dielectric-dependent PBE0 edges for the vibrating glass. The channel is two mirrored halves, whose backs are capped with hydrogen and face each other across a gap.", "check_against_measurements": {"summary": "Barriers for holes were compared with 18 photoemission values from three groups, mostly of simple oxides on GaN. A change of insulator within one group's values was 0.63 eV off, against 1.03 eV for predicting no change, but among the metal oxides alone it was hardly better than predicting no change. Barriers for electrons failed the same check (1.6 eV off, no better than no change), and oxynitrides, the interface's own dipole and the other properties are unchecked.", "properties": {"barrier for holes": {"bar": "missed, with an error in a change of 0.63 eV, where 0.5 was allowed and predicting no change gives 1.03", "least_change_taken_as_resolved": "0.65 eV"}}, "failed": {"barrier for electrons": "an error in a change of 1.63 eV, against a bar of 0.50 and 1.60 for predicting no change"}}, "known_limit": "Against 12 measured cases on GaN and SiC, ten of this method's conduction edges were within about 0.8 eV, as often high as low. MgO's was about 3 eV too low, and that of an oxide of Al and Ti 1.5 eV too high. So a change in the barrier for electrons between insulators was no better than predicting none.", "caveats": ["By our own rule, a cell is partly crystallised if its cations' strongest Bragg peak is over half a perfect crystal's. Glassy ones have 0.15 to 0.4 of it, and some lie between.", "The hybrid's gaps of these glasses can miss those of real films by about 2 eV either way. Silica's is 9.9 eV against a measured 8.9 (Afanas'ev and Stesmans, 2000), and MgO's barriers on GaN are 2.3 eV for holes and 0.1 for electrons, against a measured 1.2 and 2.8 (Supardan and colleagues, 2019)."], "quench_ps": 13.8, "partly_crystallised": false, "strongest_bragg_peak_of_the_cations": 0.162, "barriers_ev": {"electrons": 0.772, "holes": 1.062}, "r2scan_gap_at_one_k_point_ev": 1.252, "largest_force_left_ev_angstrom": 0.256, "structure_from_learned_potential": {"lattice_angstrom": [[9.228, 5.328, 0.0], [-9.228, 5.328, 0.0], [0.0, 0.0, 51.048]], "sites_fractional": [["Si", 0.9974, 0.5001, 0.525], ["Si", 0.1594, 0.8351, 0.5368], ["Si", 0.9901, 0.9935, 0.5384], ["Si", 0.1716, 0.3515, 0.5381], ["Si", 0.335, 0.6774, 0.5371], ["Si", 0.3336, 0.1723, 0.5406], ["Si", 0.5056, 0.5013, 0.5367], ["Si", 0.6579, 0.8293, 0.5382], ["Si", 0.5057, 0.0079, 0.5372], ["Si", 0.67, 0.3374, 0.5375], ["Si", 0.8343, 0.6684, 0.5375], ["Si", 0.8338, 0.1678, 0.5398], ["C", 0.1652, 0.6695, 0.5235], ["C", 0.3315, 0.0034, 0.5264], ["C", 0.1641, 0.1718, 0.5279], ["C", 0.3399, 0.5093, 0.5251], ["C", 0.4987, 0.8386, 0.524], ["C", 0.4999, 0.332, 0.5252], ["C", 0.6689, 0.668, 0.5246], ["C", 0.8282, 0.0001, 0.5259], ["C", 0.6728, 0.1736, 0.525], ["C", 0.8316, 0.5031, 0.5233], ["C", 0.9962, 0.834, 0.524], ["C", 0.9991, 0.3327, 0.5242], ["Si", 0.1681, 0.6687, 0.4863], ["Si", 0.333, 0.0016, 0.4885], ["Si", 0.1667, 0.1676, 0.4891], ["Si", 0.3354, 0.5017, 0.4879], ["Si", 0.5003, 0.8342, 0.4876], ["Si", 0.499, 0.3318, 0.488], ["Si", 0.6673, 0.6675, 0.4878], ["Si", 0.8317, 0.9997, 0.4885], ["Si", 0.6677, 0.1673, 0.488], ["Si", 0.8314, 0.5005, 0.4862], ["Si", 0.9988, 0.8339, 0.4875], ["Si", 0.9994, 0.3308, 0.4867], ["C", 0.1667, 0.5, 0.4753], ["C", 0.3333, 0.8333, 0.4753], ["C", 0.1667, 1.0, 0.4753], ["C", 0.3333, 0.3333, 0.4753], ["C", 0.5, 0.6667, 0.4753], ["C", 0.5, 0.1667, 0.4753], ["C", 0.6667, 0.5, 0.4753], ["C", 0.8333, 0.8333, 0.4753], ["C", 0.6667, 1.0, 0.4753], ["C", 0.8333, 0.3333, 0.4753], ["C", 0.0, 0.6667, 0.4753], ["C", 0.0, 0.1667, 0.4753], ["Si", 0.1667, 0.5, 0.4382], ["Si", 0.3333, 0.8333, 0.4382], ["Si", 0.1667, 1.0, 0.4382], ["Si", 0.3333, 0.3333, 0.4382], ["Si", 0.5, 0.6667, 0.4382], ["Si", 0.5, 0.1667, 0.4382], ["Si", 0.6667, 0.5, 0.4382], ["Si", 0.8333, 0.8333, 0.4382], ["Si", 0.6667, 1.0, 0.4382], ["Si", 0.8333, 0.3333, 0.4382], ["Si", 0.0, 0.6667, 0.4382], ["Si", 0.0, 0.1667, 0.4382], ["C", 0.1667, 0.6667, 0.4258], ["C", 0.3333, 0.0, 0.4258], ["C", 0.1667, 0.1667, 0.4258], ["C", 0.3333, 0.5, 0.4258], ["C", 0.5, 0.8333, 0.4258], ["C", 0.5, 0.3333, 0.4258], ["C", 0.6667, 0.6667, 0.4258], ["C", 0.8333, 0.0, 0.4258], ["C", 0.6667, 0.1667, 0.4258], ["C", 0.8333, 0.5, 0.4258], ["C", 0.0, 0.8333, 0.4258], ["C", 0.0, 0.3333, 0.4258], ["Si", 0.1667, 0.6667, 0.3889], ["Si", 0.3333, 0.0, 0.3889], ["Si", 0.1667, 0.1667, 0.3889], ["Si", 0.3333, 0.5, 0.3889], ["Si", 0.5, 0.8333, 0.3889], ["Si", 0.5, 0.3333, 0.3889], ["Si", 0.6667, 0.6667, 0.3889], ["Si", 0.8333, 0.0, 0.3889], ["Si", 0.6667, 0.1667, 0.3889], ["Si", 0.8333, 0.5, 0.3889], ["Si", 0.0, 0.8333, 0.3889], ["Si", 0.0, 0.3333, 0.3889], ["C", 1.0, 0.5, 0.3766], ["C", 0.1667, 0.8333, 0.3766], ["C", 0.0, 0.0, 0.3766], ["C", 0.1667, 0.3333, 0.3766], ["C", 0.3333, 0.6667, 0.3766], ["C", 0.3333, 0.1667, 0.3766], ["C", 0.5, 0.5, 0.3766], ["C", 0.6667, 0.8333, 0.3766], ["C", 0.5, 1.0, 0.3766], ["C", 0.6667, 0.3333, 0.3766], ["C", 0.8333, 0.6667, 0.3766], ["C", 0.8333, 0.1667, 0.3766], ["Si", 1.0, 0.5, 0.3395], ["Si", 0.1667, 0.8333, 0.3395], ["Si", 0.0, 0.0, 0.3395], ["Si", 0.1667, 0.3333, 0.3395], ["Si", 0.3333, 0.6667, 0.3395], ["Si", 0.3333, 0.1667, 0.3395], ["Si", 0.5, 0.5, 0.3395], ["Si", 0.6667, 0.8333, 0.3395], ["Si", 0.5, 1.0, 0.3395], ["Si", 0.6667, 0.3333, 0.3395], ["Si", 0.8333, 0.6667, 0.3395], ["Si", 0.8333, 0.1667, 0.3395], ["C", 0.1667, 0.6667, 0.3272], ["C", 0.3333, 0.0, 0.3272], ["C", 0.1667, 0.1667, 0.3272], ["C", 0.3333, 0.5, 0.3272], ["C", 0.5, 0.8333, 0.3272], ["C", 0.5, 0.3333, 0.3272], ["C", 0.6667, 0.6667, 0.3272], ["C", 0.8333, 0.0, 0.3272], ["C", 0.6667, 0.1667, 0.3272], ["C", 0.8333, 0.5, 0.3272], ["C", 0.0, 0.8333, 0.3272], ["C", 0.0, 0.3333, 0.3272], ["H", 0.1667, 0.6667, 0.3062], ["H", 0.3333, 0.0, 0.3062], ["H", 0.1667, 0.1667, 0.3062], ["H", 0.3333, 0.5, 0.3062], ["H", 0.5, 0.8333, 0.3062], ["H", 0.5, 0.3333, 0.3062], ["H", 0.6667, 0.6667, 0.3062], ["H", 0.8333, 0.0, 0.3062], ["H", 0.6667, 0.1667, 0.3062], ["H", 0.8333, 0.5, 0.3062], ["H", 0.0, 0.8333, 0.3062], ["H", 0.0, 0.3333, 0.3062], ["Si", 0.0038, 0.5091, 0.9974], ["Si", 0.1687, 0.8417, 0.9976], ["Si", 0.9978, 0.0008, 0.0012], ["Si", 0.1672, 0.332, 0.9972], ["Si", 0.3335, 0.6773, 0.9981], ["Si", 0.3405, 0.1738, 0.998], ["Si", 0.5003, 0.5028, 0.0071], ["Si", 0.6588, 0.8356, 0.0005], ["Si", 0.5048, 0.0068, 0.9979], ["Si", 0.6751, 0.3405, 0.9984], ["Si", 0.8332, 0.6701, 0.0007], ["Si", 0.8337, 0.1706, 0.0075], ["C", 0.1671, 0.6727, 0.0114], ["C", 0.3371, 0.0063, 0.0111], ["C", 0.1684, 0.1685, 0.0112], ["C", 0.3313, 0.5028, 0.0108], ["C", 0.4985, 0.8383, 0.0125], ["C", 0.5056, 0.3377, 0.0122], ["C", 0.6663, 0.6714, 0.0132], ["C", 0.8303, 0.0009, 0.0131], ["C", 0.6683, 0.1726, 0.0128], ["C", 0.8368, 0.5054, 0.0119], ["C", 0.0, 0.836, 0.0125], ["C", 0.0035, 0.3383, 0.011], ["Si", 0.1667, 0.6688, 0.0484], ["Si", 0.3333, 0.0002, 0.0483], ["Si", 0.1674, 0.1667, 0.0487], ["Si", 0.3322, 0.5005, 0.0493], ["Si", 0.4987, 0.8343, 0.0491], ["Si", 0.501, 0.3331, 0.0497], ["Si", 0.6669, 0.6676, 0.0503], ["Si", 0.8325, 0.9996, 0.0503], ["Si", 0.6659, 0.1674, 0.0499], ["Si", 0.8347, 0.5013, 0.0489], ["Si", 0.0013, 0.8336, 0.0492], ["Si", 0.0015, 0.3352, 0.0494], ["C", 0.1667, 0.5, 0.0615], ["C", 0.3333, 0.8333, 0.0615], ["C", 0.1667, 1.0, 0.0615], ["C", 0.3333, 0.3333, 0.0615], ["C", 0.5, 0.6667, 0.0615], ["C", 0.5, 0.1667, 0.0615], ["C", 0.6667, 0.5, 0.0615], ["C", 0.8333, 0.8333, 0.0615], ["C", 0.6667, 1.0, 0.0615], ["C", 0.8333, 0.3333, 0.0615], ["C", 0.0, 0.6667, 0.0615], ["C", 0.0, 0.1667, 0.0615], ["Si", 0.1667, 0.5, 0.0986], ["Si", 0.3333, 0.8333, 0.0986], ["Si", 0.1667, 1.0, 0.0986], ["Si", 0.3333, 0.3333, 0.0986], ["Si", 0.5, 0.6667, 0.0986], ["Si", 0.5, 0.1667, 0.0986], ["Si", 0.6667, 0.5, 0.0986], ["Si", 0.8333, 0.8333, 0.0986], ["Si", 0.6667, 1.0, 0.0986], ["Si", 0.8333, 0.3333, 0.0986], ["Si", 0.0, 0.6667, 0.0986], ["Si", 0.0, 0.1667, 0.0986], ["C", 0.1667, 0.6667, 0.111], ["C", 0.3333, 0.0, 0.111], ["C", 0.1667, 0.1667, 0.111], ["C", 0.3333, 0.5, 0.111], ["C", 0.5, 0.8333, 0.111], ["C", 0.5, 0.3333, 0.111], ["C", 0.6667, 0.6667, 0.111], ["C", 0.8333, 0.0, 0.111], ["C", 0.6667, 0.1667, 0.111], ["C", 0.8333, 0.5, 0.111], ["C", 0.0, 0.8333, 0.111], ["C", 0.0, 0.3333, 0.111], ["Si", 0.1667, 0.6667, 0.148], ["Si", 0.3333, 0.0, 0.148], ["Si", 0.1667, 0.1667, 0.148], ["Si", 0.3333, 0.5, 0.148], ["Si", 0.5, 0.8333, 0.148], ["Si", 0.5, 0.3333, 0.148], ["Si", 0.6667, 0.6667, 0.148], ["Si", 0.8333, 0.0, 0.148], ["Si", 0.6667, 0.1667, 0.148], ["Si", 0.8333, 0.5, 0.148], ["Si", 0.0, 0.8333, 0.148], ["Si", 0.0, 0.3333, 0.148], ["C", 1.0, 0.5, 0.1602], ["C", 0.1667, 0.8333, 0.1602], ["C", 0.0, 0.0, 0.1602], ["C", 0.1667, 0.3333, 0.1602], ["C", 0.3333, 0.6667, 0.1602], ["C", 0.3333, 0.1667, 0.1602], ["C", 0.5, 0.5, 0.1602], ["C", 0.6667, 0.8333, 0.1602], ["C", 0.5, 1.0, 0.1602], ["C", 0.6667, 0.3333, 0.1602], ["C", 0.8333, 0.6667, 0.1602], ["C", 0.8333, 0.1667, 0.1602], ["Si", 1.0, 0.5, 0.1973], ["Si", 0.1667, 0.8333, 0.1973], ["Si", 0.0, 0.0, 0.1973], ["Si", 0.1667, 0.3333, 0.1973], ["Si", 0.3333, 0.6667, 0.1973], ["Si", 0.3333, 0.1667, 0.1973], ["Si", 0.5, 0.5, 0.1973], ["Si", 0.6667, 0.8333, 0.1973], ["Si", 0.5, 1.0, 0.1973], ["Si", 0.6667, 0.3333, 0.1973], ["Si", 0.8333, 0.6667, 0.1973], ["Si", 0.8333, 0.1667, 0.1973], ["C", 0.1667, 0.6667, 0.2096], ["C", 0.3333, 0.0, 0.2096], ["C", 0.1667, 0.1667, 0.2096], ["C", 0.3333, 0.5, 0.2096], ["C", 0.5, 0.8333, 0.2096], ["C", 0.5, 0.3333, 0.2096], ["C", 0.6667, 0.6667, 0.2096], ["C", 0.8333, 0.0, 0.2096], ["C", 0.6667, 0.1667, 0.2096], ["C", 0.8333, 0.5, 0.2096], ["C", 0.0, 0.8333, 0.2096], ["C", 0.0, 0.3333, 0.2096], ["H", 0.1667, 0.6667, 0.2306], ["H", 0.3333, 0.0, 0.2306], ["H", 0.1667, 0.1667, 0.2306], ["H", 0.3333, 0.5, 0.2306], ["H", 0.5, 0.8333, 0.2306], ["H", 0.5, 0.3333, 0.2306], ["H", 0.6667, 0.6667, 0.2306], ["H", 0.8333, 0.0, 0.2306], ["H", 0.6667, 0.1667, 0.2306], ["H", 0.8333, 0.5, 0.2306], ["H", 0.0, 0.8333, 0.2306], ["H", 0.0, 0.3333, 0.2306], ["Al", 0.3954, 0.2515, 0.6072], ["Sr", 0.225, 0.1494, 0.6599], ["Sr", 0.9513, 0.0004, 0.8356], ["O", 0.4568, 0.6112, 0.7339], ["Al", 0.1925, 0.0178, 0.8851], ["O", 0.6947, 0.6573, 0.6123], ["Sr", 0.0384, 0.0767, 0.7332], ["Sr", 0.5204, 0.7563, 0.8679], ["Sr", 0.4662, 0.8102, 0.7117], ["Sr", 0.2584, 0.4162, 0.7073], ["O", 0.9666, 0.9866, 0.9697], ["O", 0.5087, 0.0197, 0.682], ["Sr", 0.068, 0.7088, 0.7082], ["O", 0.4347, 0.3513, 0.6828], ["O", 0.6796, 0.305, 0.7192], ["O", 0.1209, 0.8352, 0.8961], ["Sr", 0.0041, 0.2668, 0.6496], ["O", 0.0609, 0.0806, 0.8938], ["O", 0.2221, 0.62, 0.8396], ["O", 0.5296, 0.0236, 0.9673], ["O", 0.0929, 0.3899, 0.9076], ["O", 0.6261, 0.8013, 0.5688], ["O", 0.3342, 0.1825, 0.5732], ["O", 0.1186, 0.6944, 0.6193], ["Sr", 0.2954, 0.5162, 0.77], ["O", 0.5287, 0.9467, 0.6256], ["Sr", 0.9508, 0.3993, 0.8292], ["O", 0.7405, 0.4128, 0.8414], ["Sr", 0.6524, 0.3336, 0.672], ["O", 0.2167, 0.0559, 0.8514], ["O", 0.459, 0.6335, 0.8084], ["O", 0.5185, 0.4915, 0.5687], ["O", 0.166, 0.3274, 0.9658], ["Sr", 0.0549, 0.5614, 0.5816], ["Sr", 0.5714, 0.5787, 0.6543], ["O", 0.9376, 0.0447, 0.7799], ["Sr", 0.6095, 0.5103, 0.7239], ["O", 0.3579, 0.7218, 0.9043], ["Sr", 0.0937, 0.1809, 0.5918], ["O", 0.8471, 0.8346, 0.9232], ["Sr", 0.5545, 0.3324, 0.9305], ["Al", 0.3633, 0.7236, 0.8157], ["O", 0.6933, 0.3666, 0.5689], ["Al", 0.8133, 0.8344, 0.9557], ["O", 0.0399, 0.1979, 0.6893], ["O", 0.0221, 0.2593, 0.856], ["O", 0.765, 0.6124, 0.6825], ["Al", 0.6689, 0.5144, 0.5886], ["O", 0.6627, 0.8291, 0.9689], ["O", 0.3462, 0.1335, 0.9054], ["Al", 0.8641, 0.9579, 0.8991], ["Al", 0.6107, 0.9978, 0.6566], ["Al", 0.966, 0.2236, 0.7794], ["O", 0.5272, 0.0278, 0.5682], ["Sr", 0.9771, 0.8131, 0.6052], ["O", 0.3133, 0.6903, 0.5683], ["Sr", 0.334, 0.9046, 0.5957], ["O", 0.466, 0.8931, 0.8307], ["O", 0.1319, 0.8105, 0.5678], ["O", 0.0036, 0.5082, 0.9661], ["O", 0.97, 0.9652, 0.5697], ["O", 0.7819, 0.9329, 0.7214], ["Al", 0.3379, 0.8738, 0.7667], ["O", 0.4409, 0.3275, 0.8149], ["Sr", 0.3625, 0.9, 0.934], ["Sr", 0.1385, 0.6175, 0.8831], ["O", 0.7975, 0.4647, 0.9114], ["O", 0.8177, 0.6821, 0.9691], ["Sr", 0.6678, 0.1915, 0.6014], ["O", 0.1724, 0.3948, 0.5688], ["Sr", 0.2714, 0.8326, 0.6564], ["O", 0.2688, 0.8562, 0.7351], ["O", 0.7471, 0.578, 0.764], ["O", 0.527, 0.9385, 0.7632], ["Sr", 0.5687, 0.0995, 0.8027], ["O", 0.6861, 0.3399, 0.9674], ["O", 0.826, 0.2525, 0.7916], ["O", 0.3049, 0.3425, 0.62], ["O", 0.9733, 0.0423, 0.6318], ["O", 0.9172, 0.7608, 0.8305], ["O", 0.2922, 0.2501, 0.7405], ["Sr", 0.1583, 0.1199, 0.9401], ["Sr", 0.1705, 0.8457, 0.8249], ["Sr", 0.2914, 0.413, 0.838], ["O", 0.8497, 0.1119, 0.9068], ["Sr", 0.6875, 0.8336, 0.7636], ["O", 0.7787, 0.8692, 0.8709], ["Sr", 0.9722, 0.677, 0.9351], ["O", 0.5839, 0.3678, 0.6136], ["O", 0.3379, 0.6888, 0.9671], ["Sr", 0.673, 0.5554, 0.8097], ["Sr", 0.4943, 0.2788, 0.8576], ["O", 0.1634, 0.8534, 0.9661], ["O", 0.8528, 0.1808, 0.5719], ["Sr", 0.3952, 0.1128, 0.7178], ["O", 0.3292, 0.0867, 0.6243], ["Al", 0.0142, 0.2306, 0.8892], ["Sr", 0.732, 0.9096, 0.6077], ["Sr", 0.3034, 0.5295, 0.9337], ["Sr", 0.4078, 0.5816, 0.5952], ["O", 0.138, 0.9302, 0.6863], ["Sr", 0.2582, 0.1817, 0.7865], ["O", 0.3623, 0.2016, 0.9669], ["Sr", 0.7872, 0.6263, 0.8717], ["O", 0.2301, 0.6412, 0.6886], ["O", 0.8324, 0.6424, 0.5694], ["O", 0.5118, 0.5129, 0.87], ["O", 0.2603, 0.7154, 0.7872], ["O", 0.9965, 0.2954, 0.7465], ["O", 0.3169, 0.9973, 0.7866], ["Sr", 0.8651, 0.3075, 0.9361], ["O", 0.7584, 0.1827, 0.6529], ["Sr", 0.8687, 0.8846, 0.679], ["Sr", 0.8008, 0.1596, 0.7106], ["Sr", 0.8293, 0.4108, 0.7571], ["O", 0.1235, 0.3259, 0.7989], ["O", 0.6408, 0.8511, 0.6633]]}, "structure_after_r2scan": {"lattice_angstrom": [[9.228, 5.328, 0.0], [-9.228, 5.328, 0.0], [0.0, 0.0, 51.048]], "sites_fractional": [["Si", 0.9973, 0.4986, 0.5256], ["Si", 0.1603, 0.8317, 0.5371], ["Si", 0.9898, 0.9908, 0.5384], ["Si", 0.1709, 0.3469, 0.538], ["Si", 0.3351, 0.6719, 0.537], ["Si", 0.3347, 0.1694, 0.5403], ["Si", 0.5052, 0.4993, 0.537], ["Si", 0.6586, 0.8277, 0.5379], ["Si", 0.5036, 0.0037, 0.5374], ["Si", 0.6699, 0.3344, 0.537], ["Si", 0.8342, 0.6665, 0.5367], ["Si", 0.8333, 0.1655, 0.5394], ["C", 0.1658, 0.6671, 0.5235], ["C", 0.3313, 0.0009, 0.5263], ["C", 0.1641, 0.1687, 0.528], ["C", 0.3393, 0.5052, 0.525], ["C", 0.4983, 0.8356, 0.5241], ["C", 0.5, 0.3307, 0.5251], ["C", 0.6682, 0.6661, 0.5244], ["C", 0.8288, 0.9981, 0.5257], ["C", 0.6707, 0.1695, 0.5249], ["C", 0.8317, 0.5006, 0.5229], ["C", 0.9977, 0.8325, 0.5241], ["C", 0.9991, 0.3316, 0.5242], ["Si", 0.1681, 0.6683, 0.4864], ["Si", 0.3328, 0.0009, 0.4886], ["Si", 0.1667, 0.1669, 0.4892], ["Si", 0.3355, 0.5011, 0.488], ["Si", 0.5001, 0.8337, 0.4878], ["Si", 0.4991, 0.3315, 0.4881], ["Si", 0.6671, 0.6672, 0.4878], ["Si", 0.8316, 0.9992, 0.4885], ["Si", 0.6671, 0.1664, 0.4881], ["Si", 0.8316, 0.5001, 0.486], ["Si", 0.9992, 0.8338, 0.4876], ["Si", 0.9993, 0.3308, 0.4867], ["C", 0.1667, 0.5, 0.4753], ["C", 0.3333, 0.8333, 0.4753], ["C", 0.1667, 1.0, 0.4753], ["C", 0.3333, 0.3333, 0.4753], ["C", 0.5, 0.6667, 0.4753], ["C", 0.5, 0.1667, 0.4753], ["C", 0.6667, 0.5, 0.4753], ["C", 0.8333, 0.8333, 0.4753], ["C", 0.6667, 1.0, 0.4753], ["C", 0.8333, 0.3333, 0.4753], ["C", 0.0, 0.6667, 0.4753], ["C", 0.0, 0.1667, 0.4753], ["Si", 0.1667, 0.5, 0.4382], ["Si", 0.3333, 0.8333, 0.4382], ["Si", 0.1667, 1.0, 0.4382], ["Si", 0.3333, 0.3333, 0.4382], ["Si", 0.5, 0.6667, 0.4382], ["Si", 0.5, 0.1667, 0.4382], ["Si", 0.6667, 0.5, 0.4382], ["Si", 0.8333, 0.8333, 0.4382], ["Si", 0.6667, 1.0, 0.4382], ["Si", 0.8333, 0.3333, 0.4382], ["Si", 0.0, 0.6667, 0.4382], ["Si", 0.0, 0.1667, 0.4382], ["C", 0.1667, 0.6667, 0.4258], ["C", 0.3333, 0.0, 0.4258], ["C", 0.1667, 0.1667, 0.4258], ["C", 0.3333, 0.5, 0.4258], ["C", 0.5, 0.8333, 0.4258], ["C", 0.5, 0.3333, 0.4258], ["C", 0.6667, 0.6667, 0.4258], ["C", 0.8333, 0.0, 0.4258], ["C", 0.6667, 0.1667, 0.4258], ["C", 0.8333, 0.5, 0.4258], ["C", 0.0, 0.8333, 0.4258], ["C", 0.0, 0.3333, 0.4258], ["Si", 0.1667, 0.6667, 0.3889], ["Si", 0.3333, 0.0, 0.3889], ["Si", 0.1667, 0.1667, 0.3889], ["Si", 0.3333, 0.5, 0.3889], ["Si", 0.5, 0.8333, 0.3889], ["Si", 0.5, 0.3333, 0.3889], ["Si", 0.6667, 0.6667, 0.3889], ["Si", 0.8333, 0.0, 0.3889], ["Si", 0.6667, 0.1667, 0.3889], ["Si", 0.8333, 0.5, 0.3889], ["Si", 0.0, 0.8333, 0.3889], ["Si", 0.0, 0.3333, 0.3889], ["C", 1.0, 0.5, 0.3766], ["C", 0.1667, 0.8333, 0.3766], ["C", 0.0, 0.0, 0.3766], ["C", 0.1667, 0.3333, 0.3766], ["C", 0.3333, 0.6667, 0.3766], ["C", 0.3333, 0.1667, 0.3766], ["C", 0.5, 0.5, 0.3766], ["C", 0.6667, 0.8333, 0.3766], ["C", 0.5, 1.0, 0.3766], ["C", 0.6667, 0.3333, 0.3766], ["C", 0.8333, 0.6667, 0.3766], ["C", 0.8333, 0.1667, 0.3766], ["Si", 1.0, 0.5, 0.3395], ["Si", 0.1667, 0.8333, 0.3395], ["Si", 0.0, 0.0, 0.3395], ["Si", 0.1667, 0.3333, 0.3395], ["Si", 0.3333, 0.6667, 0.3395], ["Si", 0.3333, 0.1667, 0.3395], ["Si", 0.5, 0.5, 0.3395], ["Si", 0.6667, 0.8333, 0.3395], ["Si", 0.5, 1.0, 0.3395], ["Si", 0.6667, 0.3333, 0.3395], ["Si", 0.8333, 0.6667, 0.3395], ["Si", 0.8333, 0.1667, 0.3395], ["C", 0.1667, 0.6667, 0.3272], ["C", 0.3333, 0.0, 0.3272], ["C", 0.1667, 0.1667, 0.3272], ["C", 0.3333, 0.5, 0.3272], ["C", 0.5, 0.8333, 0.3272], ["C", 0.5, 0.3333, 0.3272], ["C", 0.6667, 0.6667, 0.3272], ["C", 0.8333, 0.0, 0.3272], ["C", 0.6667, 0.1667, 0.3272], ["C", 0.8333, 0.5, 0.3272], ["C", 0.0, 0.8333, 0.3272], ["C", 0.0, 0.3333, 0.3272], ["H", 0.1667, 0.6667, 0.3062], ["H", 0.3333, 0.0, 0.3062], ["H", 0.1667, 0.1667, 0.3062], ["H", 0.3333, 0.5, 0.3062], ["H", 0.5, 0.8333, 0.3062], ["H", 0.5, 0.3333, 0.3062], ["H", 0.6667, 0.6667, 0.3062], ["H", 0.8333, 0.0, 0.3062], ["H", 0.6667, 0.1667, 0.3062], ["H", 0.8333, 0.5, 0.3062], ["H", 0.0, 0.8333, 0.3062], ["H", 0.0, 0.3333, 0.3062], ["Si", 0.0018, 0.5022, 0.9982], ["Si", 0.1671, 0.836, 0.9972], ["Si", 0.9978, 0.9985, 0.0006], ["Si", 0.1618, 0.3265, 0.9978], ["Si", 0.3327, 0.6681, 0.9976], ["Si", 0.3391, 0.1737, 0.9977], ["Si", 0.4999, 0.5002, 0.0074], ["Si", 0.6594, 0.833, 0.9999], ["Si", 0.5014, 0.0042, 0.9966], ["Si", 0.6748, 0.3417, 0.999], ["Si", 0.8333, 0.6663, 0.0016], ["Si", 0.8322, 0.168, 0.0077], ["C", 0.1678, 0.6689, 0.011], ["C", 0.3353, 0.0039, 0.0104], ["C", 0.167, 0.1654, 0.0113], ["C", 0.3299, 0.4978, 0.0111], ["C", 0.4974, 0.8357, 0.0113], ["C", 0.5039, 0.3353, 0.0126], ["C", 0.6656, 0.6692, 0.0133], ["C", 0.8304, 0.999, 0.0128], ["C", 0.6656, 0.1691, 0.012], ["C", 0.8374, 0.5031, 0.0128], ["C", 0.0006, 0.8344, 0.0125], ["C", 0.0013, 0.3346, 0.0122], ["Si", 0.1669, 0.6682, 0.0481], ["Si", 0.333, 0.9998, 0.0479], ["Si", 0.167, 0.1657, 0.0486], ["Si", 0.332, 0.4993, 0.0494], ["Si", 0.4984, 0.8339, 0.0484], ["Si", 0.5007, 0.333, 0.0498], ["Si", 0.6664, 0.6672, 0.0503], ["Si", 0.8325, 0.9993, 0.0501], ["Si", 0.6655, 0.1667, 0.0496], ["Si", 0.8349, 0.501, 0.0492], ["Si", 0.0018, 0.8335, 0.0491], ["Si", 0.0007, 0.3341, 0.0497], ["C", 0.1667, 0.5, 0.0615], ["C", 0.3333, 0.8333, 0.0615], ["C", 0.1667, 1.0, 0.0615], ["C", 0.3333, 0.3333, 0.0615], ["C", 0.5, 0.6667, 0.0615], ["C", 0.5, 0.1667, 0.0615], ["C", 0.6667, 0.5, 0.0615], ["C", 0.8333, 0.8333, 0.0615], ["C", 0.6667, 1.0, 0.0615], ["C", 0.8333, 0.3333, 0.0615], ["C", 0.0, 0.6667, 0.0615], ["C", 0.0, 0.1667, 0.0615], ["Si", 0.1667, 0.5, 0.0986], ["Si", 0.3333, 0.8333, 0.0986], ["Si", 0.1667, 1.0, 0.0986], ["Si", 0.3333, 0.3333, 0.0986], ["Si", 0.5, 0.6667, 0.0986], ["Si", 0.5, 0.1667, 0.0986], ["Si", 0.6667, 0.5, 0.0986], ["Si", 0.8333, 0.8333, 0.0986], ["Si", 0.6667, 1.0, 0.0986], ["Si", 0.8333, 0.3333, 0.0986], ["Si", 0.0, 0.6667, 0.0986], ["Si", 0.0, 0.1667, 0.0986], ["C", 0.1667, 0.6667, 0.111], ["C", 0.3333, 0.0, 0.111], ["C", 0.1667, 0.1667, 0.111], ["C", 0.3333, 0.5, 0.111], ["C", 0.5, 0.8333, 0.111], ["C", 0.5, 0.3333, 0.111], ["C", 0.6667, 0.6667, 0.111], ["C", 0.8333, 0.0, 0.111], ["C", 0.6667, 0.1667, 0.111], ["C", 0.8333, 0.5, 0.111], ["C", 0.0, 0.8333, 0.111], ["C", 0.0, 0.3333, 0.111], ["Si", 0.1667, 0.6667, 0.148], ["Si", 0.3333, 0.0, 0.148], ["Si", 0.1667, 0.1667, 0.148], ["Si", 0.3333, 0.5, 0.148], ["Si", 0.5, 0.8333, 0.148], ["Si", 0.5, 0.3333, 0.148], ["Si", 0.6667, 0.6667, 0.148], ["Si", 0.8333, 0.0, 0.148], ["Si", 0.6667, 0.1667, 0.148], ["Si", 0.8333, 0.5, 0.148], ["Si", 0.0, 0.8333, 0.148], ["Si", 0.0, 0.3333, 0.148], ["C", 1.0, 0.5, 0.1602], ["C", 0.1667, 0.8333, 0.1602], ["C", 0.0, 0.0, 0.1602], ["C", 0.1667, 0.3333, 0.1602], ["C", 0.3333, 0.6667, 0.1602], ["C", 0.3333, 0.1667, 0.1602], ["C", 0.5, 0.5, 0.1602], ["C", 0.6667, 0.8333, 0.1602], ["C", 0.5, 1.0, 0.1602], ["C", 0.6667, 0.3333, 0.1602], ["C", 0.8333, 0.6667, 0.1602], ["C", 0.8333, 0.1667, 0.1602], ["Si", 1.0, 0.5, 0.1973], ["Si", 0.1667, 0.8333, 0.1973], ["Si", 0.0, 0.0, 0.1973], ["Si", 0.1667, 0.3333, 0.1973], ["Si", 0.3333, 0.6667, 0.1973], ["Si", 0.3333, 0.1667, 0.1973], ["Si", 0.5, 0.5, 0.1973], ["Si", 0.6667, 0.8333, 0.1973], ["Si", 0.5, 1.0, 0.1973], ["Si", 0.6667, 0.3333, 0.1973], ["Si", 0.8333, 0.6667, 0.1973], ["Si", 0.8333, 0.1667, 0.1973], ["C", 0.1667, 0.6667, 0.2096], ["C", 0.3333, 0.0, 0.2096], ["C", 0.1667, 0.1667, 0.2096], ["C", 0.3333, 0.5, 0.2096], ["C", 0.5, 0.8333, 0.2096], ["C", 0.5, 0.3333, 0.2096], ["C", 0.6667, 0.6667, 0.2096], ["C", 0.8333, 0.0, 0.2096], ["C", 0.6667, 0.1667, 0.2096], ["C", 0.8333, 0.5, 0.2096], ["C", 0.0, 0.8333, 0.2096], ["C", 0.0, 0.3333, 0.2096], ["H", 0.1667, 0.6667, 0.2306], ["H", 0.3333, 0.0, 0.2306], ["H", 0.1667, 0.1667, 0.2306], ["H", 0.3333, 0.5, 0.2306], ["H", 0.5, 0.8333, 0.2306], ["H", 0.5, 0.3333, 0.2306], ["H", 0.6667, 0.6667, 0.2306], ["H", 0.8333, 0.0, 0.2306], ["H", 0.6667, 0.1667, 0.2306], ["H", 0.8333, 0.5, 0.2306], ["H", 0.0, 0.8333, 0.2306], ["H", 0.0, 0.3333, 0.2306], ["Al", 0.4109, 0.2463, 0.6069], ["Sr", 0.2253, 0.0787, 0.6592], ["Sr", 0.9652, 0.9223, 0.8349], ["O", 0.4541, 0.5313, 0.7319], ["Al", 0.1979, 0.9372, 0.885], ["O", 0.7038, 0.6516, 0.6121], ["Sr", 0.0441, 0.9963, 0.7324], ["Sr", 0.5333, 0.6797, 0.8672], ["Sr", 0.4667, 0.7307, 0.7104], ["Sr", 0.2517, 0.3359, 0.7071], ["O", 0.9683, 0.9822, 0.9688], ["O", 0.4949, 0.9538, 0.68], ["Sr", 0.0595, 0.6303, 0.7092], ["O", 0.4274, 0.2751, 0.6831], ["O", 0.6778, 0.2214, 0.7186], ["O", 0.1226, 0.7575, 0.8977], ["Sr", 0.9977, 0.21, 0.6519], ["O", 0.0742, 0.0099, 0.8929], ["O", 0.2349, 0.5441, 0.8394], ["O", 0.5171, 0.0199, 0.9653], ["O", 0.138, 0.3274, 0.9078], ["O", 0.6295, 0.802, 0.5686], ["O", 0.3383, 0.1803, 0.573], ["O", 0.113, 0.669, 0.6195], ["Sr", 0.3091, 0.4302, 0.7697], ["O", 0.4968, 0.8408, 0.6262], ["Sr", 0.9613, 0.3198, 0.8288], ["O", 0.751, 0.3354, 0.8411], ["Sr", 0.6369, 0.2489, 0.6722], ["O", 0.224, 0.9685, 0.8513], ["O", 0.4711, 0.5527, 0.8077], ["O", 0.5198, 0.4915, 0.5689], ["O", 0.1469, 0.315, 0.9666], ["Sr", 0.0567, 0.5389, 0.5815], ["Sr", 0.5688, 0.5107, 0.652], ["O", 0.9447, 0.9621, 0.7799], ["Sr", 0.6063, 0.4294, 0.7228], ["O", 0.3786, 0.6589, 0.9049], ["Sr", 0.1143, 0.1767, 0.5917], ["O", 0.8466, 0.7931, 0.9244], ["Sr", 0.5657, 0.2375, 0.9316], ["Al", 0.3751, 0.6428, 0.815], ["O", 0.6955, 0.3624, 0.5683], ["Al", 0.8173, 0.823, 0.9559], ["O", 0.0296, 0.1151, 0.6894], ["O", 0.0473, 0.1935, 0.8557], ["O", 0.7578, 0.5323, 0.6818], ["Al", 0.6732, 0.5117, 0.5876], ["O", 0.6692, 0.8283, 0.9683], ["O", 0.3509, 0.0482, 0.9058], ["Al", 0.8748, 0.9029, 0.8976], ["Al", 0.5946, 0.9235, 0.6553], ["Al", 0.9717, 0.1407, 0.7792], ["O", 0.5192, 0.0189, 0.5685], ["Sr", 0.9795, 0.7967, 0.604], ["O", 0.3142, 0.6779, 0.5682], ["Sr", 0.3357, 0.8801, 0.5975], ["O", 0.4793, 0.813, 0.8294], ["O", 0.1374, 0.8035, 0.5682], ["O", 0.0001, 0.4881, 0.9671], ["O", 0.9689, 0.9625, 0.5698], ["O", 0.7896, 0.8451, 0.7223], ["Al", 0.347, 0.7906, 0.7654], ["O", 0.4483, 0.242, 0.8144], ["Sr", 0.356, 0.8343, 0.9331], ["Sr", 0.1555, 0.5466, 0.8842], ["O", 0.8253, 0.3991, 0.9115], ["O", 0.8186, 0.6739, 0.9702], ["Sr", 0.6654, 0.1816, 0.6003], ["O", 0.1691, 0.3839, 0.5689], ["Sr", 0.2583, 0.7441, 0.6579], ["O", 0.2707, 0.7701, 0.7342], ["O", 0.7477, 0.4956, 0.7631], ["O", 0.5367, 0.8622, 0.7602], ["Sr", 0.5751, 0.018, 0.8016], ["O", 0.6866, 0.352, 0.9683], ["O", 0.8324, 0.1698, 0.7918], ["O", 0.3186, 0.329, 0.6214], ["O", 0.998, 0.011, 0.6299], ["O", 0.9281, 0.6813, 0.83], ["O", 0.2958, 0.1751, 0.7413], ["Sr", 0.1681, 0.0495, 0.9394], ["Sr", 0.1795, 0.7619, 0.8234], ["Sr", 0.3041, 0.3359, 0.8374], ["O", 0.8757, 0.0648, 0.9056], ["Sr", 0.6959, 0.7509, 0.7638], ["O", 0.7913, 0.804, 0.8702], ["Sr", 0.945, 0.6209, 0.9359], ["O", 0.5972, 0.3685, 0.6128], ["O", 0.3392, 0.66, 0.9665], ["Sr", 0.6772, 0.4732, 0.8094], ["Sr", 0.5062, 0.1995, 0.857], ["O", 0.1615, 0.8411, 0.9654], ["O", 0.8511, 0.1792, 0.5714], ["Sr", 0.3916, 0.0301, 0.7181], ["O", 0.3805, 0.0889, 0.6232], ["Al", 0.0445, 0.1708, 0.8889], ["Sr", 0.7542, 0.9077, 0.6059], ["Sr", 0.3406, 0.4827, 0.9369], ["Sr", 0.4296, 0.6005, 0.5979], ["O", 0.1341, 0.8577, 0.6876], ["Sr", 0.2608, 0.0954, 0.7864], ["O", 0.36, 0.2051, 0.9665], ["Sr", 0.8009, 0.546, 0.8701], ["O", 0.2095, 0.5467, 0.6874], ["O", 0.832, 0.6393, 0.5683], ["O", 0.5312, 0.4391, 0.867], ["O", 0.2753, 0.6339, 0.7861], ["O", 0.9935, 0.2073, 0.7461], ["O", 0.3243, 0.9139, 0.785], ["Sr", 0.9279, 0.2739, 0.9373], ["O", 0.7415, 0.1028, 0.6457], ["Sr", 0.8616, 0.8038, 0.6791], ["Sr", 0.7934, 0.0661, 0.7128], ["Sr", 0.8251, 0.3241, 0.7569], ["O", 0.1309, 0.2433, 0.7983], ["O", 0.6382, 0.7964, 0.6681]]}, "definitions": "The barrier for holes is the channel's valence edge less the insulator's, and that for electrons is the insulator's conduction edge less the channel's. By our own rule, the glass's valence edge passes over one filled level for every 20 anions, which in oxides usually puts it 0.2 to 0.7 eV under the highest, and with nitrogen can put it further. Its conduction edge passes over up to as many empty levels that are spread over fewer than ten atoms.", "run_times": ["r²SCAN and HSE06 on the channel's crystal (8 atoms): 8 s on 16 vCPUs (Intel Xeon).", "melt, quench and vibrations of the glass with PET-MAD, 6 runs (105 atoms): 1,555 to 2,218 s each on 4 vCPUs (AMD EPYC).", "r²SCAN relaxation of the glass in the DFT code, 6 runs (105 atoms): 125 to 516 s each on 16 vCPUs (AMD EPYC, Intel Xeon).", "levels of the glass in the DFT code, once with HSE06 and twice with dielectric-dependent PBE0, 6 runs (105 atoms): 268 to 539 s each on 16 vCPUs (AMD EPYC, Intel Xeon).", "melt and quench of the insulator on the channel with PET-MAD, 10 runs (285 atoms): 1,040 to 2,829 s each on 16 vCPUs (AMD EPYC).", "r²SCAN relaxation of the stack in the DFT code, 10 runs (381 atoms): 298 to 1,256 s each on 16 vCPUs (Intel Xeon)."]}